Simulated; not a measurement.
{"formula": "V15Rh", "space_group": "Pm-3m", "property": "optical response and colour of a metal", "method": {"name": "r²SCAN", "program": "dft", "known_error": "In our tests on 21 metals, its reflectance near 633 nm missed the measured one by 4 percentage points in the median, but by 19 to 28 in copper, TiN and AuAl₂, and in an earlier test by 38 in VN."}, "notes": ["The spectrum is that of independent particles, without local fields or spin–orbit coupling. The free electrons' damping isn't calculated, but taken as 0.1 eV. The transitions between bands are smeared by 0.1 eV, and their lifetimes, which would smooth peaks and dips, are left out.", "A reflectance is a flat surface's at normal incidence, and the colour is that of its mirror reflection in daylight. They and ε are means over polarisations. The film is free-standing and has that mean ε, and the sunlight is AM1.5G. The sphere is far smaller than the wavelength, and a value for a range is a mean over photon energy. The dip is the lowest clear local minimum from 390 to 750 nm, and its place is only rough.", "These are the figures of the magnetic order that is given, and can change much with that order. The plasma energy and colour can be far off if the moments are false.", "The lowest plasmon is taken as the first energy at which ε₁ rises through zero with an ε₂ under 2, or under 5 if that zero is sharp. The strongest peak of energy loss can lie far higher. Over 8 eV ε₁ often grazes zero, so the plasmon can be many eV wide, and another zero could have counted. Its energy hasn't been tested against measurement.", "The remaining notes are on the crystal's structure and ground state.", "r²SCAN can give a metal moments that are too large, or that the real one lacks, and can choose the wrong order."], "caution": "The crystal's structure or ground state is in some doubt; see the notes after the results.", "structure": {"cell": {"a": 5.965}, "sites": [["V", "1a", 0, 0, 0], ["V", "3c", 0, 0.5, 0.5], ["V", "3d", 0.5, 0, 0], ["V", "8g", 0.2481, 0.2481, 0.2481], ["Rh", "1b", 0.5, 0.5, 0.5]], "relaxed_in": "r²SCAN", "starting_structure": "a guess, made by putting other elements into another crystal's structure, and relaxing or resizing it with learned potentials"}, "values": {"unscreened_plasma_energy_of_free_electrons_eV": 6.11, "lowest_plasmon_eV": 10.45, "interband_onset_eV": null, "reflectance_percent": {"450 nm": 54, "550 nm": 54, "633 nm": 57, "650 nm": 57}, "permittivity_at_633_nm": {"ε1": -0.49, "ε2": 24}, "dip_in_reflectance": {"wavelength_nm": 430, "reflectance_percent": 54}, "interband_ε2": {"0.5 eV": 62, "0.75 eV": 28, "1 eV": 29, "1.25 eV": 26, "1.5 eV": 26, "2 eV": 23, "3 eV": 25, "5 eV": 8.2}, "plasmonic_quality_−ε1/ε2_at_633_nm": 0.02, "colour_CIELAB": {"L*": 79, "a*": 1, "b*": 1, "C*": 2}, "sunlight_absorbed_by_an_opaque_piece_percent": 36, "daylight_through_a_10_nm_film_percent": 19, "absorption_of_a_small_sphere_in_water_um2_per_um3": {"400 to 700 nm": 10, "700 to 1350 nm": 4.7}, "mean_interband_ε2_from_800_to_2500_nm": 30}, "ground_state": {"method": "r²SCAN", "program": "dft", "energy_above_hull_meV_per_atom": 0, "magnetic_order": "ferromagnetic", "kind_of_order_is_decided_in_this_method": false}, "notes_on_the_results": {"notes": ["The mean ε₁ first rises through zero at 2.02 eV, but with an ε₂ of 23 that is too damped to count as a plasmon. The lowest zero that is sharp, or has little loss, is the plasmon at 10.45 eV.", "Up to 8 eV, the mean ε₂ of the transitions between bands has local peaks of 29 at 3.6 eV and 6.4 at 7.1 eV. It is already over 1 at 0.3 eV, the lowest energy that is looked at, so no onset is given. A clear window, in which it stays under 1 just above the plasmon, is looked for only where the plasmon lies under 5 eV.", "The absorption of a small sphere of it in water has no strong, clear peak between 0.5 and 5 eV, but rises to 40 μm² per μm³ by 5 eV. The sphere's plasmon needs ε₁ near −3.5 and a small ε₂.", "The remaining notes are on the crystal's structure and ground state.", "The magnetic order is undecided, since the lowest states are too close to rank with confidence."]}, "run_times": {"this_property": ["r²SCAN single point with independent-particle optics (16 atoms, 1,024 k-points, 259 bands, k·p interpolation between the k-points, spin-polarised): 2.3 min on 16 vCPUs (AMD EPYC)."]}}